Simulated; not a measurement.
{"formula": "PbHgCdF6", "space_group": "P-31c", "property": "relaxed structure and formation energy", "method": {"name": "r²SCAN", "program": "dft", "known_error": "On oxides and halides in our tests, it missed measured formation enthalpies by 0.07 eV per atom and volumes by 1% on average. Its competing phases and elements may have used any of our builds. Put on one zero, their energies agreed within 0.13 meV per atom in nine of ten, but about one magnetic run in fifty ended in another state."}, "notes": ["A learned potential took the relaxation's first steps, and DFT finished it. No distortion of lower symmetry was looked for, except any that an order of spins or orbitals brings, so the crystal may be unstable against one.", "The values with spin–orbit coupling rest on a further run, with no atom moved. All the others leave it out. In our tests on four compounds of Pb, formation energies lay 0.12 eV per atom below measured enthalpies on average without the coupling, and 0.03 below with it.", "The hull is built from a list of measured and predicted phases of these elements, in the same method. Most of those were relaxed by a learned potential and then loosely by DFT, which in a few left the potential's cell as it was.", "Without spin–orbit coupling, which lowers free atoms of Tl, Pb, Bi and Po, the cohesive energy is too high.", "Our list of phases has no other structure of this formula, so none was compared.", "Without spin–orbit coupling, the gap in r²SCAN of a halide of Tl or Pb is typically about 10% too narrow."], "structure": {"cell": {"a": 5.992, "c": 9.925}, "sites": [["Pb", "2b", 0, 0, 0], ["Hg", "2c", "1/3", "2/3", 0.25], ["Cd", "2d", "2/3", "1/3", 0.25], ["F", "12i", 0.0099, 0.3488, 0.635]], "relaxed_in": "r²SCAN", "before_relaxation": {"source": "a calculated one from the Alexandria database", "space_group": "P-31c", "cell": {"a": 6.055, "c": 10.206}, "sites": [["Pb", "2b", 0, 0, 0], ["Hg", "2c", "1/3", "2/3", 0.25], ["Cd", "2d", "2/3", "1/3", 0.25], ["F", "12i", 0.0098, 0.3467, 0.635]]}}, "values": {"formation_energy_eV_per_atom": -2.161, "energy_above_hull_meV_per_atom": 65, "cohesive_energy_eV_per_atom": 3.23, "band_gap_eV": 2.87, "gap_is_direct": false, "least_direct_gap_eV": 3.41, "density_g_per_cm3": 6.82, "volume_Å3_per_atom": 17.14, "magnetic_order": "none", "formation_energy_with_spin_orbit_eV_per_atom": -2.11, "band_gap_with_spin_orbit_eV": 2.78, "least_direct_gap_with_spin_orbit_eV": 3.33, "dimensions_of_bonding": 3, "is_polar": false, "nearest_neighbours_Å": {"Cd–F": 2.23, "Hg–F": 2.31, "Pb–F": 2.46}, "neighbours": {"Pb": "6 F at 2.46 Å [PbF₆ octahedron, angles 87 to 93°]", "Hg": "6 F at 2.31 Å [HgF₆ octahedron, angles 79 to 98°]", "Cd": "6 F at 2.23 Å [CdF₆ octahedron, angles 83 to 96°]", "F": "1 Cd at 2.23 Å, 1 Hg at 2.31 Å and 1 Pb at 2.46 Å"}, "shortest_distances_of_other_pairs_Å": {"Hg–Cd": 3.46}, "lowest_mixture_of_other_formulas": [{"formula": "Pb2HgF6", "space_group": "P-3", "share_of_atoms": 0.429, "formation_energy_eV_per_atom": -2.248, "structure_is_from": "our own calculations"}, {"formula": "CdF2", "space_group": "Fm-3m", "share_of_atoms": 0.333, "formation_energy_eV_per_atom": -2.495, "structure_is_from": "the Materials Project"}, {"formula": "PbHg4F10", "space_group": "I4/m", "share_of_atoms": 0.238, "formation_energy_eV_per_atom": -1.808, "structure_is_by_analogy": true}], "energy_above_that_mixture_meV_per_atom": 65}, "notes_on_the_results": {"notes": ["Through its 6 F, Pb shares corners with 6 Hg and 6 Cd. Through its 6 F, Hg shares edges with 3 Cd, and corners with 6 Pb. Through its 6 F, Cd shares edges with 3 Hg, and corners with 6 Pb.", "The formation energy is relative to fcc Pb, solid Hg, hcp Cd and F₂ molecules.", "No moments survive from a start with parallel spins.", "The band gap is indirect, from a point near k = (0.67, −0.33, 0.49) to Γ. The least direct gap lies at a point near k = (0.1, 0, 0). Here k is in the reciprocal axes of the conventional cell."]}, "run_times": {"relaxation_and_ground_state": ["The learned potential PET-MAD, first guess at the structure, which DFT may not use (18 atoms): 16 s on 4 vCPUs (AMD EPYC).", "r²SCAN single point, 3 runs (18 atoms): from 9 s (32 k-points) to 23 s (48 k-points, spin-polarised) on 4 vCPUs (Intel Xeon), summing to 52 s.", "r²SCAN relaxation (18 atoms, 48 k-points, 7 steps): 11 s on 16 vCPUs (Intel Xeon).", "r²SCAN single point with band energies, 2 runs (18 atoms, 48 k-points): 10 s (bands at 39 k-points) and 14 s (bands at 51 k-points) on 16 vCPUs (Intel Xeon).", "r²SCAN single point with band energies (18 atoms, 48 k-points, bands at 12 k-points): 15 s on 4 vCPUs (Intel Xeon).", "r²SCAN+SOC single point with band energies (18 atoms, 32 k-points, bands at 11 k-points): 26 s on 16 vCPUs (Intel Xeon).", "Together these used 22 vCPU-minutes."]}}